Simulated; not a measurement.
{"formula": "ZrW2O8", "space_group": "P2_13", "property": "Seebeck coefficient against doping and temperature", "of": {"carriers": "electrons"}, "method": {"name": "Boltzmann equation at a constant relaxation time, on r²SCAN's bands with spin–orbit coupling", "program": "The DFT code and BoltzTraP2 26.3.1", "known_error": "In our only tests with gaps over 1 eV in r²SCAN, on three oxides and TiCoSb, whose gaps reach 2.2 eV, it fell short of all 14 measured coefficients, typically by a third. Our checks add no k-points between the lines that a note describes, so a value can occasionally be off by several times what they show, above all where many bands cross near an edge, as in a supercell."}, "notes": ["Each mass is that of one parabolic band with as many electrons and the same conductivity or Seebeck coefficient.", "While one sign of carrier conducts, the coefficient depends on how the relaxation time changes with energy, and not on its length. The second set of values has scattering in proportion to the density of states, which in doped crystals missed measurements by more, nearly always falling short, and sometimes had the wrong sign.", "The highest power factor is sought among the dopings of 10¹⁷ to 10²¹ per cm³ that give the coefficient the carriers' own sign, and leave the Fermi level within 0.5 eV of the gap.", "Doping only moves the Fermi level in the static crystal's bands, which is crude at 10²¹ per cm³. Phonon drag and polarons are left out, and whether the crystal can be so doped or so heated isn't calculated.", "The remaining notes are on the crystal's structure and ground state.", "In a wide-gap oxide of Ti, V, Nb, Ta, Mo or W, the gap in r²SCAN is typically 0 to 15% below the measured edge of absorption, by our tests."], "caution": "The crystal's structure or ground state is in some doubt; see the notes after the results.", "structure": {"cell": {"a": 9.21}, "sites": [["Zr", "4a", 0.2516, 0.2516, 0.2516], ["W", "4a", 0.5914, 0.5914, 0.5914], ["W", "4a", 0.8497, 0.8497, 0.8497], ["O", "4a", 0.484, 0.484, 0.484], ["O", "4a", 0.7409, 0.7409, 0.7409], ["O", "12b", 0.036, 0.8064, 0.8166], ["O", "12b", 0.0442, 0.3036, 0.188]], "relaxed_in": "r²SCAN", "starting_structure": "a measured one from the Crystallography Open Database"}, "values": {"net_doping_per_cm3": [1e+18, 1e+19, 1e+20, 1e+21], "seebeck_coefficient_microvolt_per_K": {"300 K": [-730, -532, -334, -132], "600 K": [-762, -564, -365, -160], "900 K": [-781, -582, -384, -180]}, "seebeck_coefficient_with_scattering_by_density_of_states_microvolt_per_K": {"300 K": [-723, -524, -328, -139], "600 K": [-776, -578, -379, -179], "900 K": [-796, -598, -399, -197]}, "conductivity_over_relaxation_time_1e18_per_ohm_m_s": {"300 K": [0.0068, 0.068, 0.68, 6.3], "600 K": [0.0054, 0.054, 0.53, 4.9], "900 K": [0.0044, 0.044, 0.43, 4.0]}, "fermi_level_above_the_conduction_band_bottom_eV": {"300 K": [-0.17, -0.11, -0.05, 0.03], "600 K": [-0.38, -0.25, -0.13, 0.0], "900 K": [-0.59, -0.42, -0.23, -0.04]}, "conductivity_mass_in_electron_masses": {"300 K": [4.1, 4.1, 4.2, 4.5], "600 K": [5.3, 5.3, 5.3, 5.8], "900 K": [6.5, 6.5, 6.5, 7.1]}, "seebeck_mass_in_electron_masses": {"300 K": [6.3, 6.3, 6.2, 5.1], "600 K": [4.0, 4.0, 3.9, 3.3], "900 K": [3.1, 3.1, 3.1, 2.7]}, "highest_power_factor_over_relaxation_time_1e10_W_per_m_K2_s": {"300 K": 12, "600 K": 13, "900 K": 13}, "doping_at_that_power_factor_per_cm3": {"300 K": 6e+20, "600 K": 7e+20, "900 K": 8e+20}, "seebeck_coefficient_at_that_power_factor_microvolt_per_K": {"300 K": -184, "600 K": -195, "900 K": -198}, "gap_of_these_bands_eV": 4.12}, "ground_state": {"method": "r²SCAN", "program": "dft", "energy_above_hull_meV_per_atom": 47, "magnetic_order": "none"}, "notes_on_the_results": {"notes": ["The bands have a gap of 4.12 eV, against a gap of 4.16 eV without spin–orbit coupling.", "Within 0.3 eV of their bottom, the conduction bands have minima at X (3 valleys, shared by 2 bands), at Γ (one valley, in one spin–orbit branch, 0.17 eV higher), at a point near k = (0.19, 0.19, 0.19) (8 valleys, 0.18 eV higher) and at R (one valley, in one spin–orbit branch, 0.28 eV higher). Here k is in the reciprocal axes of the conventional cell. Valleys with a barrier of under 15 meV between them count as one. Where the coupling parts the spins, a valley that is named for a point may lie beside it. Where two bands cross, the interpolation can make the crossing look like a valley.", "The sums count the calculated bands' states within 1.2 eV of the band edges, with BoltzTraP2's limit on the Fermi function's argument (fd._FD_XMAX) set to 60. For the second set, our script finds the mean squared velocity at each energy in bins of 0.005 meV, on up to eight randomly shifted k-meshes.", "BoltzTraP2 interpolated the bands from 102 k-points that symmetry leaves distinct, and misses further points near the edges by about 1 meV. The crystal's lattice planes lie up to 9.2 Å apart, so each k-point near a band edge was put on a line of 12 across the zone, at right angles to those planes. As a check, the sums were repeated with lines of half as many, with other random shifts. That changes the given tables of Seebeck coefficients and conductivities by 4% or less, with a coefficient's size taken as at least 86 μV/K and at most 500.", "The remaining notes are on the crystal's structure and ground state.", "Another structure of this formula, one built by analogy with a form of ZrMo₂O₈, in space group C2/m, lies 5 meV per atom below the crystal."]}, "run_times": {"this_property": ["r²SCAN+SOC single point with band energies, 2 runs (44 atoms, 3×3×3 k-mesh): 46 s (bands at 8 k-points) and 3.0 min (bands at 54 k-points) on 16 vCPUs (AMD EPYC).", "r²SCAN+SOC single point with band energies (44 atoms, 3×3×3 k-mesh, bands at 74 k-points): 8.1 min on 16 vCPUs (Intel Xeon).", "BoltzTraP2, band interpolation and Boltzmann transport, 2 runs (44 atoms, 88 bands): 41 s (102 irreducible k-points) and 42 s (35 irreducible k-points) on 4 vCPUs (AMD EPYC).", "BoltzTraP2, band interpolation and search for valleys (44 atoms, 88 bands, 34 irreducible k-points): 2 s on 4 vCPUs (AMD EPYC).", "Together these used 3.3 vCPU-hours."]}}